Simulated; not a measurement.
{"formula": "Ca3Cr2Si3O12", "space_group": "Ia-3d", "property": "shifts of the vibrations at Γ with pressure", "method": {"name": "harmonic modes at Γ, from force constants by displacements in r²SCAN+U, in cells with 2% less and more volume, with the shape and atoms relaxed, in the same magnetic order", "program": "The DFT code, with our own scripts for the modes and their slopes", "known_error": "We haven't tested a magnet's slopes against measurement, but in 14 insulators without moments, half of 62 measured slopes, all under 10 cm⁻¹ per GPa, were met within 0.4."}, "notes": ["A Grüneisen parameter is −d ln ν/d ln V, and a slope is that times the frequency over the bulk modulus, both at zero pressure and 0 K.", "In our tests, two codes' Grüneisen parameters differed by up to 0.15 for lines above 170 cm⁻¹, and mostly by up to 0.4 for those from 90 to 150, and none under 90 was compared. For a line near 90 cm⁻¹ that pressure softens fast, they were −5.9 and −4.4.", "Polar modes are taken at their transverse frequencies.", "The remaining notes are on the crystal's structure and ground state.", "In our tests on oxides, the gap in r²SCAN with a U missed measured ones by 0.5 eV on average, and was about as often too wide as too narrow.", "r²SCAN+U can choose the wrong magnetic order, or give one to a crystal that really has none."], "structure": {"cell": {"a": 12.008}, "sites": [["Ca", "24c", 0.125, 0, 0.25], ["Cr", "16a", 0, 0, 0], ["Si", "24d", 0.375, 0, 0.25], ["O", "96h", 0.0392, 0.0479, 0.6545]], "relaxed_in": "r²SCAN+U (U = 1 eV on Cr)", "starting_structure": "a measured one from the Crystallography Open Database"}, "values": {"highest_mode_slope_cm-1_per_GPa": 4.8, "highest_mode_gruneisen_parameter": 0.78, "least_gruneisen_parameter_of_modes_from_50_cm-1": 0.44, "modes": [{"frequency_cm-1": 142, "symmetry": "T1u", "allowed_in": "infrared", "gruneisen_parameter": 2.0, "slope_cm-1_per_GPa": 1.8, "kinetic_energy_and_motion": "Ca 64%, O 19%, Cr 17%"}, {"frequency_cm-1": 149, "symmetry": "T2u", "allowed_in": "neither Raman nor infrared", "gruneisen_parameter": 1.8, "slope_cm-1_per_GPa": 1.6, "kinetic_energy_and_motion": "Ca 57%, Cr 22%, O 16%"}, {"frequency_cm-1": 161, "symmetry": "T1u", "allowed_in": "infrared", "gruneisen_parameter": 1.6, "slope_cm-1_per_GPa": 1.6, "kinetic_energy_and_motion": "O 40%, Cr 31%, Si 19%"}, {"frequency_cm-1": 164, "symmetry": "A2u", "allowed_in": "neither Raman nor infrared", "gruneisen_parameter": 0.7, "slope_cm-1_per_GPa": 0.7, "kinetic_energy_and_motion": "O 55%, Cr 37%"}, {"frequency_cm-1": 170, "symmetry": "T1g", "allowed_in": "neither Raman nor infrared", "gruneisen_parameter": 1.49, "slope_cm-1_per_GPa": 1.6, "kinetic_energy_and_motion": "Ca 88%"}, {"frequency_cm-1": 173, "symmetry": "T2g", "allowed_in": "Raman", "gruneisen_parameter": 3.16, "slope_cm-1_per_GPa": 3.4, "kinetic_energy_and_motion": "Ca 92%"}, {"frequency_cm-1": 175, "symmetry": "Eg", "allowed_in": "Raman", "gruneisen_parameter": 0.78, "slope_cm-1_per_GPa": 0.8, "kinetic_energy_and_motion": "Ca 41%, O 38%, Si 21%; shifts SiO₄ groups"}, {"frequency_cm-1": 176, "symmetry": "T2u", "allowed_in": "neither Raman nor infrared", "gruneisen_parameter": 1.42, "slope_cm-1_per_GPa": 1.6, "kinetic_energy_and_motion": "Ca 43%, Cr 30%, O 22%"}, {"frequency_cm-1": 179, "symmetry": "A2g", "allowed_in": "neither Raman nor infrared", "gruneisen_parameter": 0.49, "slope_cm-1_per_GPa": 0.5, "kinetic_energy_and_motion": "Ca 44%, O 39%, Si 18%; shifts SiO₄ groups"}, {"frequency_cm-1": 184, "symmetry": "T1g", "allowed_in": "neither Raman nor infrared", "gruneisen_parameter": 2.28, "slope_cm-1_per_GPa": 2.6, "kinetic_energy_and_motion": "Ca 89%"}, {"frequency_cm-1": 192, "symmetry": "T1u", "allowed_in": "infrared", "gruneisen_parameter": 1.06, "slope_cm-1_per_GPa": 1.3, "kinetic_energy_and_motion": "Ca 66%, O 19%"}, {"frequency_cm-1": 202, "symmetry": "Eu", "allowed_in": "neither Raman nor infrared", "gruneisen_parameter": 1.11, "slope_cm-1_per_GPa": 1.4, "kinetic_energy_and_motion": "Cr 41%, O 38%, Si 17%"}, {"frequency_cm-1": 216, "symmetry": "T1u", "allowed_in": "infrared", "gruneisen_parameter": 1.86, "slope_cm-1_per_GPa": 2.5, "kinetic_energy_and_motion": "Ca 36%, O 32%, Si 21%"}, {"frequency_cm-1": 225, "symmetry": "T2u", "allowed_in": "neither Raman nor infrared", "gruneisen_parameter": 0.94, "slope_cm-1_per_GPa": 1.3, "kinetic_energy_and_motion": "Cr 30%, Ca 27%, O 25%"}, {"frequency_cm-1": 233, "symmetry": "T2g", "allowed_in": "Raman", "gruneisen_parameter": 2.28, "slope_cm-1_per_GPa": 3.3, "kinetic_energy_and_motion": "O 49%, Ca 43%"}, {"frequency_cm-1": 240, "symmetry": "T1g", "allowed_in": "neither Raman nor infrared", "gruneisen_parameter": 1.78, "slope_cm-1_per_GPa": 2.6, "kinetic_energy_and_motion": "O 64%, Si 28%; shifts SiO₄ groups"}, {"frequency_cm-1": 240, "symmetry": "T2g", "allowed_in": "Raman", "gruneisen_parameter": 1.72, "slope_cm-1_per_GPa": 2.6, "kinetic_energy_and_motion": "O 64%, Si 24%; shifts SiO₄ groups"}, {"frequency_cm-1": 254, "symmetry": "T1u", "allowed_in": "infrared", "gruneisen_parameter": 1.33, "slope_cm-1_per_GPa": 2.1, "kinetic_energy_and_motion": "Cr 36%, Ca 32%, O 27%"}, {"frequency_cm-1": 254, "symmetry": "A1u", "allowed_in": "neither Raman nor infrared", "gruneisen_parameter": 1.07, "slope_cm-1_per_GPa": 1.7, "kinetic_energy_and_motion": "Cr 68%, O 31%"}, {"frequency_cm-1": 257, "symmetry": "T2u", "allowed_in": "neither Raman nor infrared", "gruneisen_parameter": 0.44, "slope_cm-1_per_GPa": 0.7, "kinetic_energy_and_motion": "Ca 30%, O 28%, Si 24%"}, {"frequency_cm-1": 264, "symmetry": "T2g", "allowed_in": "Raman", "gruneisen_parameter": 0.99, "slope_cm-1_per_GPa": 1.6, "kinetic_energy_and_motion": "Ca 42%, O 39%, Si 19%"}, {"frequency_cm-1": 265, "symmetry": "Eu", "allowed_in": "neither Raman nor infrared", "gruneisen_parameter": 1.13, "slope_cm-1_per_GPa": 1.9, "kinetic_energy_and_motion": "Cr 56%, Ca 29%, O 16%"}, {"frequency_cm-1": 277, "symmetry": "T2u", "allowed_in": "neither Raman nor infrared", "gruneisen_parameter": 1.08, "slope_cm-1_per_GPa": 1.9, "kinetic_energy_and_motion": "Cr 52%, O 35%"}, {"frequency_cm-1": 278, "symmetry": "A2u", "allowed_in": "neither Raman nor infrared", "gruneisen_parameter": 0.99, "slope_cm-1_per_GPa": 1.7, "kinetic_energy_and_motion": "Ca 73%, O 27%"}, {"frequency_cm-1": 278, "symmetry": "T1g", "allowed_in": "neither Raman nor infrared", "gruneisen_parameter": 1.48, "slope_cm-1_per_GPa": 2.5, "kinetic_energy_and_motion": "O 62%, Si 32%; shifts SiO₄ groups"}, {"frequency_cm-1": 287, "symmetry": "T2u", "allowed_in": "neither Raman nor infrared", "gruneisen_parameter": 2.05, "slope_cm-1_per_GPa": 3.6, "kinetic_energy_and_motion": "O 63%, Cr 17%"}, {"frequency_cm-1": 296, "symmetry": "Eu", "allowed_in": "neither Raman nor infrared", "gruneisen_parameter": 1.2, "slope_cm-1_per_GPa": 2.2, "kinetic_energy_and_motion": "Ca 44%, O 41%"}, {"frequency_cm-1": 300, "symmetry": "T1g", "allowed_in": "neither Raman nor infrared", "gruneisen_parameter": 1.4, "slope_cm-1_per_GPa": 2.6, "kinetic_energy_and_motion": "Ca 77%, O 20%"}, {"frequency_cm-1": 321, "symmetry": "T1g", "allowed_in": "neither Raman nor infrared", "gruneisen_parameter": 1.47, "slope_cm-1_per_GPa": 2.9, "kinetic_energy_and_motion": "O 87%; turns SiO₄ groups"}, {"frequency_cm-1": 322, "symmetry": "T1u", "allowed_in": "infrared", "gruneisen_parameter": 1.37, "slope_cm-1_per_GPa": 2.7, "kinetic_energy_and_motion": "Cr 37%, O 32%, Ca 20%"}, {"frequency_cm-1": 324, "symmetry": "T2u", "allowed_in": "neither Raman nor infrared", "gruneisen_parameter": 1.9, "slope_cm-1_per_GPa": 3.8, "kinetic_energy_and_motion": "O 61%"}, {"frequency_cm-1": 326, "symmetry": "T2g", "allowed_in": "Raman", "gruneisen_parameter": 0.99, "slope_cm-1_per_GPa": 2.0, "kinetic_energy_and_motion": "O 62%, Si 38%; shifts SiO₄ groups"}, {"frequency_cm-1": 328, "symmetry": "Eg", "allowed_in": "Raman", "gruneisen_parameter": 1.79, "slope_cm-1_per_GPa": 3.6, "kinetic_energy_and_motion": "O 96%; turns SiO₄ groups"}, {"frequency_cm-1": 337, "symmetry": "T2g", "allowed_in": "Raman", "gruneisen_parameter": 1.19, "slope_cm-1_per_GPa": 2.5, "kinetic_energy_and_motion": "O 77%, Si 19%"}, {"frequency_cm-1": 338, "symmetry": "A1u", "allowed_in": "neither Raman nor infrared", "gruneisen_parameter": 0.87, "slope_cm-1_per_GPa": 1.8, "kinetic_energy_and_motion": "O 56%, Si 38%; shifts SiO₄ groups"}, {"frequency_cm-1": 349, "symmetry": "T1u", "allowed_in": "infrared", "gruneisen_parameter": 0.72, "slope_cm-1_per_GPa": 1.6, "kinetic_energy_and_motion": "O 84%; turns SiO₄ groups"}, {"frequency_cm-1": 353, "symmetry": "A2g", "allowed_in": "neither Raman nor infrared", "gruneisen_parameter": 1.74, "slope_cm-1_per_GPa": 3.8, "kinetic_energy_and_motion": "O 48%, Ca 48%"}, {"frequency_cm-1": 354, "symmetry": "T1u", "allowed_in": "infrared", "gruneisen_parameter": 1.44, "slope_cm-1_per_GPa": 3.2, "kinetic_energy_and_motion": "O 56%, Cr 32%"}, {"frequency_cm-1": 354, "symmetry": "T1g", "allowed_in": "neither Raman nor infrared", "gruneisen_parameter": 0.82, "slope_cm-1_per_GPa": 1.8, "kinetic_energy_and_motion": "O 87%; turns SiO₄ groups"}, {"frequency_cm-1": 360, "symmetry": "Eu", "allowed_in": "neither Raman nor infrared", "gruneisen_parameter": 0.61, "slope_cm-1_per_GPa": 1.4, "kinetic_energy_and_motion": "O 44%, Cr 42%"}, {"frequency_cm-1": 361, "symmetry": "Eg", "allowed_in": "Raman", "gruneisen_parameter": 1.39, "slope_cm-1_per_GPa": 3.1, "kinetic_energy_and_motion": "O 57%, Ca 37%"}, {"frequency_cm-1": 366, "symmetry": "A1g", "allowed_in": "Raman", "gruneisen_parameter": 1.71, "slope_cm-1_per_GPa": 3.9, "kinetic_energy_and_motion": "O 100%; turns SiO₄ groups"}, {"frequency_cm-1": 369, "symmetry": "T1g", "allowed_in": "neither Raman nor infrared", "gruneisen_parameter": 1.1, "slope_cm-1_per_GPa": 2.5, "kinetic_energy_and_motion": "O 88%; turns SiO₄ groups"}, {"frequency_cm-1": 371, "symmetry": "T2u", "allowed_in": "neither Raman nor infrared", "gruneisen_parameter": 1.27, "slope_cm-1_per_GPa": 2.9, "kinetic_energy_and_motion": "O 79%; turns SiO₄ groups"}, {"frequency_cm-1": 380, "symmetry": "Eu", "allowed_in": "neither Raman nor infrared", "gruneisen_parameter": 1.39, "slope_cm-1_per_GPa": 3.3, "kinetic_energy_and_motion": "O 80%; bends SiO₄ groups"}, {"frequency_cm-1": 380, "symmetry": "T2g", "allowed_in": "Raman", "gruneisen_parameter": 1.35, "slope_cm-1_per_GPa": 3.2, "kinetic_energy_and_motion": "O 91%; turns SiO₄ groups"}, {"frequency_cm-1": 382, "symmetry": "T1u", "allowed_in": "infrared", "gruneisen_parameter": 1.19, "slope_cm-1_per_GPa": 2.8, "kinetic_energy_and_motion": "O 47%, Cr 34%"}, {"frequency_cm-1": 388, "symmetry": "Eg", "allowed_in": "Raman", "gruneisen_parameter": 1.14, "slope_cm-1_per_GPa": 2.8, "kinetic_energy_and_motion": "O 83%, Ca 16%; bends SiO₄ groups"}, {"frequency_cm-1": 394, "symmetry": "T2u", "allowed_in": "neither Raman nor infrared", "gruneisen_parameter": 1.32, "slope_cm-1_per_GPa": 3.2, "kinetic_energy_and_motion": "O 65%, Cr 30%"}, {"frequency_cm-1": 396, "symmetry": "A2u", "allowed_in": "neither Raman nor infrared", "gruneisen_parameter": 1.4, "slope_cm-1_per_GPa": 3.5, "kinetic_energy_and_motion": "O 50%, Cr 33%, Ca 17%"}, {"frequency_cm-1": 402, "symmetry": "T1u", "allowed_in": "infrared", "gruneisen_parameter": 1.27, "slope_cm-1_per_GPa": 3.2, "kinetic_energy_and_motion": "O 39%, Cr 33%, Ca 21%"}, {"frequency_cm-1": 416, "symmetry": "A2g", "allowed_in": "neither Raman nor infrared", "gruneisen_parameter": 0.95, "slope_cm-1_per_GPa": 2.5, "kinetic_energy_and_motion": "O 85%; bends SiO₄ groups"}, {"frequency_cm-1": 430, "symmetry": "Eu", "allowed_in": "neither Raman nor infrared", "gruneisen_parameter": 1.39, "slope_cm-1_per_GPa": 3.7, "kinetic_energy_and_motion": "O 71%, Cr 26%; stretches Cr–O"}, {"frequency_cm-1": 430, "symmetry": "T2u", "allowed_in": "neither Raman nor infrared", "gruneisen_parameter": 1.34, "slope_cm-1_per_GPa": 3.6, "kinetic_energy_and_motion": "O 53%, Cr 43%; stretches Cr–O"}, {"frequency_cm-1": 436, "symmetry": "T1u", "allowed_in": "infrared", "gruneisen_parameter": 1.04, "slope_cm-1_per_GPa": 2.8, "kinetic_energy_and_motion": "O 94%; bends SiO₄ groups"}, {"frequency_cm-1": 451, "symmetry": "A1u", "allowed_in": "neither Raman nor infrared", "gruneisen_parameter": 1.18, "slope_cm-1_per_GPa": 3.3, "kinetic_energy_and_motion": "O 81%; bends SiO₄ groups"}, {"frequency_cm-1": 451, "symmetry": "T2g", "allowed_in": "Raman", "gruneisen_parameter": 1.15, "slope_cm-1_per_GPa": 3.2, "kinetic_energy_and_motion": "O 93%; bends SiO₄ groups"}, {"frequency_cm-1": 453, "symmetry": "A2u", "allowed_in": "neither Raman nor infrared", "gruneisen_parameter": 0.78, "slope_cm-1_per_GPa": 2.2, "kinetic_energy_and_motion": "O 69%, Cr 29%; bends SiO₄ groups"}, {"frequency_cm-1": 455, "symmetry": "T1g", "allowed_in": "neither Raman nor infrared", "gruneisen_parameter": 0.87, "slope_cm-1_per_GPa": 2.5, "kinetic_energy_and_motion": "O 89%; bends SiO₄ groups"}, {"frequency_cm-1": 490, "symmetry": "T1g", "allowed_in": "neither Raman nor infrared", "gruneisen_parameter": 0.68, "slope_cm-1_per_GPa": 2.1, "kinetic_energy_and_motion": "O 73%, Si 27%; bends SiO₄ groups"}, {"frequency_cm-1": 491, "symmetry": "T2u", "allowed_in": "neither Raman nor infrared", "gruneisen_parameter": 0.69, "slope_cm-1_per_GPa": 2.1, "kinetic_energy_and_motion": "O 90%; bends SiO₄ groups"}, {"frequency_cm-1": 495, "symmetry": "T1u", "allowed_in": "infrared", "gruneisen_parameter": 0.83, "slope_cm-1_per_GPa": 2.5, "kinetic_energy_and_motion": "O 68%, Si 22%; bends SiO₄ groups"}, {"frequency_cm-1": 496, "symmetry": "Eg", "allowed_in": "Raman", "gruneisen_parameter": 0.8, "slope_cm-1_per_GPa": 2.5, "kinetic_energy_and_motion": "O 99%; bends SiO₄ groups"}, {"frequency_cm-1": 500, "symmetry": "Eu", "allowed_in": "neither Raman nor infrared", "gruneisen_parameter": 0.9, "slope_cm-1_per_GPa": 2.8, "kinetic_energy_and_motion": "O 91%; bends SiO₄ groups"}, {"frequency_cm-1": 509, "symmetry": "T2g", "allowed_in": "Raman", "gruneisen_parameter": 0.6, "slope_cm-1_per_GPa": 1.9, "kinetic_energy_and_motion": "O 75%, Si 24%; bends SiO₄ groups"}, {"frequency_cm-1": 518, "symmetry": "A1g", "allowed_in": "Raman", "gruneisen_parameter": 0.78, "slope_cm-1_per_GPa": 2.5, "kinetic_energy_and_motion": "O 100%; bends SiO₄ groups"}, {"frequency_cm-1": 534, "symmetry": "T1u", "allowed_in": "infrared", "gruneisen_parameter": 0.86, "slope_cm-1_per_GPa": 2.8, "kinetic_energy_and_motion": "O 65%, Cr 17%, Si 17%; bends SiO₄ groups"}, {"frequency_cm-1": 549, "symmetry": "T1g", "allowed_in": "neither Raman nor infrared", "gruneisen_parameter": 0.77, "slope_cm-1_per_GPa": 2.6, "kinetic_energy_and_motion": "O 85%; bends SiO₄ groups"}, {"frequency_cm-1": 557, "symmetry": "A2g", "allowed_in": "neither Raman nor infrared", "gruneisen_parameter": 0.5, "slope_cm-1_per_GPa": 1.7, "kinetic_energy_and_motion": "O 66%, Si 34%; bends SiO₄ groups"}, {"frequency_cm-1": 560, "symmetry": "T2g", "allowed_in": "Raman", "gruneisen_parameter": 0.74, "slope_cm-1_per_GPa": 2.6, "kinetic_energy_and_motion": "O 88%; bends SiO₄ groups"}, {"frequency_cm-1": 566, "symmetry": "T2u", "allowed_in": "neither Raman nor infrared", "gruneisen_parameter": 0.77, "slope_cm-1_per_GPa": 2.7, "kinetic_energy_and_motion": "O 75%; bends SiO₄ groups"}, {"frequency_cm-1": 579, "symmetry": "T2u", "allowed_in": "neither Raman nor infrared", "gruneisen_parameter": 0.86, "slope_cm-1_per_GPa": 3.1, "kinetic_energy_and_motion": "O 79%; bends SiO₄ groups"}, {"frequency_cm-1": 584, "symmetry": "Eg", "allowed_in": "Raman", "gruneisen_parameter": 0.51, "slope_cm-1_per_GPa": 1.9, "kinetic_energy_and_motion": "O 72%, Si 26%; bends SiO₄ groups"}, {"frequency_cm-1": 600, "symmetry": "T1u", "allowed_in": "infrared", "gruneisen_parameter": 0.66, "slope_cm-1_per_GPa": 2.4, "kinetic_energy_and_motion": "O 68%, Si 22%; bends SiO₄ groups"}, {"frequency_cm-1": 602, "symmetry": "Eu", "allowed_in": "neither Raman nor infrared", "gruneisen_parameter": 0.62, "slope_cm-1_per_GPa": 2.3, "kinetic_energy_and_motion": "O 70%, Si 21%; bends SiO₄ groups"}, {"frequency_cm-1": 610, "symmetry": "T2g", "allowed_in": "Raman", "gruneisen_parameter": 0.61, "slope_cm-1_per_GPa": 2.3, "kinetic_energy_and_motion": "O 80%, Si 20%; bends SiO₄ groups"}, {"frequency_cm-1": 645, "symmetry": "A1u", "allowed_in": "neither Raman nor infrared", "gruneisen_parameter": 0.79, "slope_cm-1_per_GPa": 3.2, "kinetic_energy_and_motion": "O 78%; bends SiO₄ groups"}, {"frequency_cm-1": 820, "symmetry": "T1u", "allowed_in": "infrared", "gruneisen_parameter": 1.04, "slope_cm-1_per_GPa": 5.3, "kinetic_energy_and_motion": "O 57%, Si 43%; stretches Si–O antisymmetrically"}, {"frequency_cm-1": 824, "symmetry": "T2u", "allowed_in": "neither Raman nor infrared", "gruneisen_parameter": 0.99, "slope_cm-1_per_GPa": 5.0, "kinetic_energy_and_motion": "O 68%, Si 32%; stretches Si–O antisymmetrically"}, {"frequency_cm-1": 832, "symmetry": "T1u", "allowed_in": "infrared", "gruneisen_parameter": 1.03, "slope_cm-1_per_GPa": 5.3, "kinetic_energy_and_motion": "O 59%, Si 41%; stretches Si–O antisymmetrically"}, {"frequency_cm-1": 836, "symmetry": "T1g", "allowed_in": "neither Raman nor infrared", "gruneisen_parameter": 1.02, "slope_cm-1_per_GPa": 5.3, "kinetic_energy_and_motion": "O 65%, Si 35%; stretches Si–O antisymmetrically"}, {"frequency_cm-1": 841, "symmetry": "Eg", "allowed_in": "Raman", "gruneisen_parameter": 0.81, "slope_cm-1_per_GPa": 4.2, "kinetic_energy_and_motion": "O 100%; stretches Si–O symmetrically"}, {"frequency_cm-1": 843, "symmetry": "A2u", "allowed_in": "neither Raman nor infrared", "gruneisen_parameter": 0.84, "slope_cm-1_per_GPa": 4.4, "kinetic_energy_and_motion": "O 99%; stretches Si–O symmetrically"}, {"frequency_cm-1": 848, "symmetry": "T2g", "allowed_in": "Raman", "gruneisen_parameter": 1.03, "slope_cm-1_per_GPa": 5.4, "kinetic_energy_and_motion": "O 59%, Si 41%; stretches Si–O antisymmetrically"}, {"frequency_cm-1": 851, "symmetry": "T2u", "allowed_in": "neither Raman nor infrared", "gruneisen_parameter": 0.98, "slope_cm-1_per_GPa": 5.2, "kinetic_energy_and_motion": "O 59%, Si 40%; stretches Si–O antisymmetrically"}, {"frequency_cm-1": 853, "symmetry": "T1g", "allowed_in": "neither Raman nor infrared", "gruneisen_parameter": 0.82, "slope_cm-1_per_GPa": 4.4, "kinetic_energy_and_motion": "O 95%; stretches Si–O"}, {"frequency_cm-1": 860, "symmetry": "Eu", "allowed_in": "neither Raman nor infrared", "gruneisen_parameter": 0.82, "slope_cm-1_per_GPa": 4.4, "kinetic_energy_and_motion": "O 96%; stretches Si–O symmetrically"}, {"frequency_cm-1": 864, "symmetry": "T2u", "allowed_in": "neither Raman nor infrared", "gruneisen_parameter": 0.88, "slope_cm-1_per_GPa": 4.7, "kinetic_energy_and_motion": "O 82%, Si 16%; stretches Si–O"}, {"frequency_cm-1": 872, "symmetry": "T2g", "allowed_in": "Raman", "gruneisen_parameter": 0.97, "slope_cm-1_per_GPa": 5.2, "kinetic_energy_and_motion": "O 59%, Si 41%; stretches Si–O antisymmetrically"}, {"frequency_cm-1": 872, "symmetry": "A1g", "allowed_in": "Raman", "gruneisen_parameter": 0.81, "slope_cm-1_per_GPa": 4.4, "kinetic_energy_and_motion": "O 100%; stretches Si–O symmetrically"}, {"frequency_cm-1": 873, "symmetry": "Eu", "allowed_in": "neither Raman nor infrared", "gruneisen_parameter": 0.95, "slope_cm-1_per_GPa": 5.1, "kinetic_energy_and_motion": "O 54%, Si 46%; stretches Si–O antisymmetrically"}, {"frequency_cm-1": 883, "symmetry": "T1u", "allowed_in": "infrared", "gruneisen_parameter": 0.94, "slope_cm-1_per_GPa": 5.1, "kinetic_energy_and_motion": "O 55%, Si 45%; stretches Si–O antisymmetrically"}, {"frequency_cm-1": 901, "symmetry": "Eg", "allowed_in": "Raman", "gruneisen_parameter": 0.93, "slope_cm-1_per_GPa": 5.2, "kinetic_energy_and_motion": "O 55%, Si 44%; stretches Si–O antisymmetrically"}, {"frequency_cm-1": 928, "symmetry": "T1g", "allowed_in": "neither Raman nor infrared", "gruneisen_parameter": 0.86, "slope_cm-1_per_GPa": 4.9, "kinetic_energy_and_motion": "O 65%, Si 35%; stretches Si–O antisymmetrically"}, {"frequency_cm-1": 931, "symmetry": "A1u", "allowed_in": "neither Raman nor infrared", "gruneisen_parameter": 0.88, "slope_cm-1_per_GPa": 5.1, "kinetic_energy_and_motion": "O 53%, Si 46%; stretches Si–O antisymmetrically"}, {"frequency_cm-1": 978, "symmetry": "A2g", "allowed_in": "neither Raman nor infrared", "gruneisen_parameter": 0.81, "slope_cm-1_per_GPa": 4.9, "kinetic_energy_and_motion": "O 62%, Si 38%; stretches Si–O antisymmetrically"}, {"frequency_cm-1": 1002, "symmetry": "T2g", "allowed_in": "Raman", "gruneisen_parameter": 0.78, "slope_cm-1_per_GPa": 4.8, "kinetic_energy_and_motion": "O 60%, Si 40%; stretches Si–O antisymmetrically"}], "bulk_modulus_GPa": 161}, "measured": ["Measured: bulk modulus 162 GPa (uvarovite, powder, isothermal, static compression).", "Measured: bulk modulus 164.2 GPa (polycrystal, 300 K, X-ray compression)."], "ground_state": {"method": "r²SCAN+U", "program": "dft", "energy_above_hull_meV_per_atom": 0, "magnetic_order": "antiferromagnetic"}, "notes_on_the_results": {"notes": ["A separate calculation of its harmonic spectrum, by frozen waves, found no imaginary mode at its own wavevectors."]}, "run_times": {"this_property": ["r²SCAN+U relaxation in a fixed cell, 3 runs (80 atoms, 4×4×4 k-mesh, spin-polarised): from 63 s (2 steps) to 1.7 min (4 steps) on 16 vCPUs (AMD EPYC), summing to 4.3 min.", "r²SCAN+U finite-difference Γ-point phonons with their ground state, 3 runs (80 atoms, 3×3×3 k-mesh, spin-polarised): 39 to 71 min each on 16 vCPUs (Intel Xeon), summing to 2.5 h.", "Together these used 42 vCPU-hours."]}}